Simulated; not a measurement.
{"formula": "CaCd2", "space_group": "P6_3/mmc", "property": "electric field gradients and quadrupole couplings", "method": {"name": "r²SCAN", "program": "dft", "known_error": "In our tests on 74 crystals, 83 quadrupole couplings of various elements lay typically 10% from the measured ones, and within 25% four times in five, though small ones can be far off."}, "notes": ["The gradients are for atoms at rest. Vzz is the tensor's principal value of largest size. A coupling is the size of eQVzz/h, for the isotope's tabulated quadrupole moment Q (Stone, IAEA, INDC(NDS)-0833, 2021). A site's number counts its element's sites in the structure's order."], "caution": "Some of these results are doubtful; see the notes after them.", "structure": {"cell": {"a": 5.991, "c": 9.611}, "sites": [["Ca", "4f", "1/3", "2/3", 0.0601], ["Cd", "2a", 0, 0, 0], ["Cd", "6h", 0.83, 0.66, 0.25]], "relaxed_in": "r²SCAN", "starting_structure": "a calculated one from the Materials Project"}, "values": {"sites": {"Ca": {"Vzz_1e21_V_per_m2": 0.51, "asymmetry": 0.0, "Vzz_axis": "along c (towards a neighbouring Ca)", "isotope": "43Ca", "quadrupole_coupling_size_MHz": 0.506, "highest_NQR_line_MHz": 0.108}, "Cd1": {"Vzz_1e21_V_per_m2": null}, "Cd2": {"Vzz_1e21_V_per_m2": 1.85, "asymmetry": 0.27}}}, "ground_state": {"method": "r²SCAN", "program": "dft", "energy_above_hull_meV_per_atom": 0, "magnetic_order": "none"}, "notes_on_the_results": {"notes": ["In 10²¹ V/m², Vzz comes out as +0.17 (asymmetry 0.00) at Cd1. That isn't given as a value, since it changes much with the k-points.", "At Ca, a coarser mesh of k-points changes the gradient by 17%.", "At Cd2, a coarser mesh of k-points may change the gradient by up to a quarter, or by 0.04 × 10²¹ V/m² where it is small."]}, "run_times": {"this_property": ["r²SCAN single point with electric field gradients (12 atoms, 847 k-points): 11 s on 16 vCPUs (AMD EPYC).", "r²SCAN single point with electric field gradients (12 atoms, 405 k-points): 24 s on 4 vCPUs (AMD EPYC).", "Together these used 4.5 vCPU-minutes."]}}